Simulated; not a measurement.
{"material": "amorphous As₂₇Se₄₃S₃₀", "nominal_atomic_percent": {"As": 27.0, "S": 30.0, "Se": 43.0}, "how_its_cells_were_made": "A learned potential (a NEP) cooled 6 melts of about 100 atoms (starting temperature 1200 K) at 0.7 K/ps, under 0.3 GPa, and another, PET-MAD, annealed them. VASP, in r²SCAN+rVV10 without spin, then relaxed each glass's atoms and volume at 0 K. The melts were cooled under a load, which was chosen to bring six trial glasses near their measured densities. So fast a quench leaves more disorder than a real glass has, and the composition may really crystallise or unmix.", "cell": "Number 4 of 6. One cell's values scatter about the glass's.", "atoms_in_the_cell": {"As": 28, "S": 31, "Se": 44}, "structure": {"method": "A learned potential's quench, last relaxed in r²SCAN+rVV10 by our DFT code.", "cubic_cell_side_angstrom": 14.282, "positions_angstrom": {"As": [[1.01, 1.16, 3.36], [9.71, 8.46, 13.81], [0.96, 11.24, 10.13], [2.39, 2.37, 8.79], [2.95, 8.9, 9.56], [13.48, 1.3, 7.92], [7.38, 13.29, 10.89], [7.09, 2.97, 9.97], [12.02, 11.95, 5.85], [10.33, 3.05, 0.1], [11.73, 9.58, 10.37], [3.49, 14.15, 13.72], [2.8, 3.81, 12.15], [6.94, 13.88, 14.1], [6.35, 1.25, 7.09], [7.22, 11.99, 7.44], [6.58, 4.24, 2.24], [8.5, 9.1, 9.14], [7.26, 10.28, 1.24], [4.05, 2.14, 1.67], [13.51, 1.83, 0.65], [11.9, 5.73, 0.28], [11.36, 8.61, 7.15], [11.08, 2.28, 3.25], [7.9, 6.24, 11.83], [3.97, 7.2, 0.45], [4.98, 7.93, 6.6], [0.48, 7.56, 13.39]], "S": [[10.84, 11.3, 13.26], [0.62, 6.99, 3.59], [2.79, 11.07, 8.8], [4.25, 6.74, 4.78], [14.04, 5.7, 12.27], [12.49, 10.6, 12.29], [4.49, 6.57, 12.6], [4.33, 4.38, 2.07], [9.76, 10.65, 10.25], [3.12, 1.93, 6.89], [12.89, 7.78, 0.4], [9.18, 9.24, 6.94], [3.83, 9.47, 0.29], [1.41, 5.37, 11.12], [4.52, 10.06, 5.9], [9.68, 6.28, 0.19], [8.04, 1.37, 8.62], [6.61, 10.37, 8.95], [6.19, 8.96, 2.73], [12.58, 12.53, 9.01], [9.21, 9.3, 1.62], [10.67, 2.89, 6.46], [1.35, 4.31, 5.53], [9.94, 1.33, 1.55], [0.59, 8.94, 4.02], [11.34, 2.21, 8.21], [0.63, 13.49, 4.51], [11.02, 7.5, 11.1], [8.49, 2.48, 13.21], [5.03, 13.31, 0.95], [1.83, 6.5, 0.61]], "Se": [[7.72, 12.49, 2.39], [7.5, 8.47, 12.74], [1.73, 13.29, 0.91], [12.17, 6.21, 9.72], [1.99, 10.87, 12.32], [14.03, 13.83, 14.09], [6.51, 6.4, 9.8], [12.13, 2.27, 12.97], [1.58, 1.67, 12.02], [5.28, 13.45, 7.62], [10.81, 12.9, 7.69], [12.69, 13.64, 4.17], [7.69, 0.31, 5.25], [4.1, 9.7, 2.48], [1.08, 3.2, 0.35], [12.73, 9.6, 3.66], [6.52, 10.84, 5.4], [7.7, 4.82, 8.54], [3.81, 3.95, 9.9], [6.4, 1.83, 2.11], [10.08, 4.46, 3.37], [6.11, 5.13, 13.09], [14.25, 5.99, 5.54], [3.33, 1.31, 3.84], [12.11, 5.47, 2.72], [10.03, 12.59, 2.72], [10.7, 13.49, 12.97], [14.21, 2.67, 5.03], [5.98, 0.66, 12.03], [7.02, 4.61, 4.66], [4.86, 4.76, 5.54], [9.7, 14.06, 10.93], [13.09, 0.14, 10.03], [2.58, 0.47, 10.18], [9.92, 11.36, 4.78], [7.32, 11.85, 12.8], [10.0, 1.01, 5.24], [2.77, 7.68, 7.52], [3.67, 12.45, 11.98], [9.12, 3.37, 11.24], [0.11, 3.27, 8.9], [11.58, 7.95, 4.82], [10.87, 6.32, 7.76], [0.52, 8.86, 9.82]]}}, "density": {"method": "The volume that VASP's r²SCAN+rVV10 gave after the learned potential's quench.", "known_error": "It was about 4% under the measured density in 32 chalcogenide glasses and films.", "g_per_cm3": 3.74}, "thermal_conductivity": {"method": "Calculated by the harmonic theory of Allen and Feldman, in r²SCAN+rVV10 without spin, by our plane-wave PAW DFT code. That relaxed the cell's atoms again at its volume, to 0.003 eV/Å, and found its force constants by perturbation theory, at 300 eV and Γ. They were interpolated to 4×4×4 wavevectors, with the long-ranged forces of the Born charges. A mode's diffusivity sums its couplings to the others by the heat flux, and we gave that sum's delta function a Gaussian's standard deviation of 0.43 meV, which is four spacings of the lower half of the modes. The modes have Bose–Einstein statistics, and the structure is frozen at every temperature. Anharmonicity, the long free paths of sound waves, any electrons' heat and a film's interfaces are left out.", "known_error": "It usually reads low, and it failed its check on changes. For about 35 chalcogenide glasses and films at room temperature, it gave a median of about 0.75 of the measured value, and 0.6 to 1.15 for eight in ten. Most bulk selenides read about 0.7, as did Ge₂Sb₂Te₅, the best-measured film, while one laboratory's films and two Te-rich glasses mostly read high. It followed the changes among bulk Ge–Ga–Se glasses, but among like tellurides it did worse than assuming none. Other temperatures are unchecked, and many such glasses soften or crystallise below 600 K.", "at_300_k_w_per_m_k": 0.155, "along_x_y_and_z_at_300_k_w_per_m_k": [0.16, 0.145, 0.159], "by_temperature_w_per_m_k": {"100 K": 0.14, "150 K": 0.148, "200 K": 0.152, "250 K": 0.154, "300 K": 0.155, "400 K": 0.156, "500 K": 0.156, "600 K": 0.157}}, "dielectric_response": {"method": "Perturbation theory in r²SCAN+rVV10 by our DFT code, on one shifted k-point, with the ions' part from the harmonic modes at Γ. One soft mode can dominate that part in a cell.", "known_error": "These weren't checked against measurements, and defect levels in a quenched cell's gap can inflate them. In 99 chalcogenide cells the electronic constant was a median 6% above that of a method in VASP, and the static one 9%.", "electronic_dielectric_constant": 7.64, "static_dielectric_constant": 10.7, "mean_born_charges_e": {"As": 1.98, "S": -0.94, "Se": -0.6}}, "run_times": ["r²SCAN+rVV10 relaxation, perturbation theory with a field and Allen–Feldman sums in our DFT code (103 atoms): 1,217 s on 16 vCPUs (AMD EPYC)."]}